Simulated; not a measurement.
{"formula": "PbCrO4", "space_group": "P2_1/c", "property": "large polarons", "method": {"name": "r²SCAN, by Fröhlich's model and Feynman's solution of it, from the band masses, the Born charges and the vibrations at Γ", "program": "dft", "known_error": "In our tests on six simple semiconductors and halides, the electrons' coupling lay within 20% of the value that follows from measurements in five (listed by Devreese, arXiv:cond-mat/0004497) and was half of it in CuCl (whose measured phonon we took from memory), and holes, edges of d or f bands and compounds of Pb, Bi or Po weren't tested."}, "notes": ["Spin–orbit coupling is left out. Where an edge is made of the levels of Pb, other than s levels, it can change that carrier's mass severalfold, and the other values change with the mass.", "Masses are in electron masses, at the polar phonons' energy from each band edge, and α is the Fröhlich coupling. The model leaves out short-range forces, which can trap a carrier whatever its α.", "Here k is in the reciprocal vectors of the cell that is given.", "The remaining notes are on the crystal's structure and ground state.", "The gap in r²SCAN is typically 20 to 30% too narrow, by our tests."], "values": {"electron_frohlich_coupling": 4.14, "electron_polaron_binding_meV": 137, "electron_polaron_mass_m_e": 3.2, "hole_frohlich_coupling": 4.09, "hole_polaron_binding_meV": 136, "hole_polaron_mass_m_e": 3.2, "mean_longitudinal_polar_phonon_meV": 32}, "structure": {"cell": {"a": 6.804, "b": 7.437, "c": 8.741, "beta": 127.17}, "sites": [["Pb", "4e", 0.1803, 0.1406, 0.2825], ["Cr", "4e", 0.3206, 0.6649, 0.2013], ["O", "4e", 0.1436, 0.6556, 0.6268], ["O", "4e", 0.1937, 0.509, 0.2486], ["O", "4e", 0.3472, 0.5995, 0.0333], ["O", "4e", 0.3983, 0.2114, 0.1125]], "relaxed_in": "r²SCAN", "starting_structure": "a measured one from the Crystallography Open Database"}, "ground_state": {"method": "r²SCAN", "program": "dft", "energy_above_hull_meV_per_atom": 0, "magnetic_order": "none"}, "notes_on_the_results": {"notes": ["ε∞ is 4.85 and ε₀ is 25.5, and 1/ε∞ − 1/ε₀, as a mean over directions, is 0.167. The longitudinal polar modes that screen most lie between 18 and 120 meV. One mean stands for them only roughly.", "Electrons, at the zone-boundary point k = (0.5, 0, 0): the conductivity mass is 1.0, and α uses ⟨√m⟩² = 1.2. Summed over the polar modes, α is 4.14, and with a mean phonon of 31 meV the length √(ħ/2mω) is 10.1 Å. The polaron is bound by 137 meV, and its mass is 3.2. With the band's anisotropy, the coupling adds to the polaron's mass, to first order, as α = 4.92 would in a round band. By direction and band, the masses run from about 0.47 to 2.5 or more, so one mass stands for them only roughly.", "Holes, at a point near k = (0.45, 0, −0.29): the conductivity mass is 1.1, and α uses ⟨√m⟩² = 1.2. Summed over the polar modes, α is 4.09, and with a mean phonon of 31 meV the length √(ħ/2mω) is 10.1 Å. The polaron is bound by 136 meV, and its mass is 3.2. With the band's anisotropy, the coupling adds to the polaron's mass, to first order, as α = 4.55 would in a round band. By direction and band, the masses run from about 0.58 to 2.4 or more, so one mass stands for them only roughly.", "Each band within 0.12 eV of an edge is calculated out to 0.4 Å⁻¹ from it, and interpolated smoothly between the calculated directions. The conductivity mass is from the carriers' mean squared speed in those bands, by Boltzmann's weights. Their kT is set to two fifths of the phonons' energy, so that a parabolic band's current would be carried at that energy.", "For the coupling and the range of masses, a band is taken as a parabola in each direction, which understates α and the polaron's mass where it flattens further out. Where it doesn't reach the phonons' energy, the parabola is fitted where it comes nearest to that, and is rough. In the coupling, a split-off band counts by its Boltzmann factor at 300 K, or is left out if it's over 0.04 eV away and flat in some direction. A polaron's mass is the conductivity mass times the factor that Feynman's whole solution gives for the ellipsoid that best fits its band."]}, "run_times": {"this_property": ["r²SCAN DFPT Γ-point phonons, permittivity and Born charges with their ground state (24 atoms, 40 k-points, further k-points of its own for the field's response): 84 s on 16 vCPUs (Intel Xeon).", "r²SCAN DFPT Γ-point phonons with their ground state (24 atoms, 168 k-points): 4.6 min on 16 vCPUs (Intel Xeon).", "r²SCAN single point with band energies, 2 runs (24 atoms, 36 k-points): 9 s (bands at 105 k-points) and 25 s (bands at 196 k-points) on 16 vCPUs.", "Together these used 1.7 vCPU-hours."]}}